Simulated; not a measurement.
{"formula": "HfZr3Pb2C2", "space_group": "P3m1", "property": "band gap", "method": {"name": "HSE06, without phonons or spin–orbit coupling", "program": "dft", "known_error": "In our tests HSE06 closed several narrow gaps, of up to 0.3 eV, and an optical one of 0.75 eV. A zero can also be false where the real crystal has a lower symmetry."}, "values": {"band_gap_eV": 0.0, "band_gap_with_spin_orbit_eV": null}, "structure": {"cell": {"a": 3.397, "c": 14.808}, "sites": [["Hf", "1a", 0, 0, 0], ["Zr", "1a", 0, 0, 0.3348], ["Zr", "1b", "1/3", "2/3", 0.5], ["Zr", "1b", "1/3", "2/3", 0.837], ["Pb", "1a", 0, 0, 0.6687], ["Pb", "1b", "1/3", "2/3", 0.1664], ["C", "1c", "2/3", "1/3", 0.4172], ["C", "1c", "2/3", "1/3", 0.922]], "relaxed_in": "r²SCAN", "starting_structure": "a calculated one from the Open Quantum Materials Database"}, "ground_state": {"method": "r²SCAN", "program": "dft", "energy_above_hull_meV_per_atom": 0, "band_gap_eV": 0.0, "band_gap_with_spin_orbit_eV": 0.0, "magnetic_order": "none"}, "notes_on_the_results": {"notes": ["HSE06 with spin–orbit coupling wasn't run, since so plain a metal would have no gap with it either."]}, "run_times": {"this_property": ["HSE06 single point with band energies (8 atoms, 144 k-points, bands at 6 k-points): 56 s on 16 vCPUs (Intel Xeon)."]}}